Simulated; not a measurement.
{"formula": "SiB3", "space_group": "Imma", "property": "thermal expansion", "method": {"name": "the quasi-harmonic approximation to first order (Grüneisen's relation), by finite displacements in r²SCAN", "program": "The DFT code for the forces and stresses, with our own scripts for the phonons and their sums", "known_error": "In our test of r²SCAN on 31 insulators without moments, mostly simple and all bonded in three dimensions, the mean coefficient near 300 K was typically 9% from the measured one, and nine in ten were within 20%, while the seven whose axes were compared, all uniaxial, were typically 1 × 10⁻⁶/K off along an axis and 4 at worst, which a crystal that expands more may exceed."}, "notes": ["The phonons are frozen waves at 2 special wavevectors, in supercells of up to 64 atoms, with the crystal pulled and pushed by up to 0.8%.", "The modes and the stiffness are kept as at 0 K, so above 300 K a real crystal's coefficient usually rises further than these do.", "The full quasi-harmonic approximation, which lets the crystal soften as it swells and here, as a simplification, takes each frequency as a straight line in the strain, tends to overshoot in insulators.", "The listed modes are at the volume of 0 K, and their Grüneisen parameters are for pressure from all sides. A single mode's is less sure than a group's, above all at a low frequency.", "Left out are defects, melting and other changes of phase, and any anharmonicity beyond the modes' shift with strain.", "A mean coefficient is over the directions, and at one temperature unless a range is named. The bulk moduli are Reuss's bound. Those at 0 and 300 K are the static lattice's at those temperatures' volumes, so they have only the softening that comes from swelling. The modes are grouped by frequency, and their Grüneisen parameters are weighted by heat capacity. Those, the thermal pressures and any compliances are at the volume of 0 K with zero-point motion, and the mean coefficient is the thermal pressure over three times the modulus there.", "Wavevectors q are in the reciprocal axes of the conventional cell. After ≡ comes the shortest equivalent one.", "The remaining notes are on the crystal's structure and ground state.", "The gap in r²SCAN is typically 20 to 30% too narrow, by our tests."], "values": {"mean_linear_expansion_at_300_K_1e-6_per_K": 3.6, "expansion_by_axis_at_300_K_1e-6_per_K": {"a": 5.5, "b": 3.3, "c": 2.1}, "thermal_pressure_by_axis_at_300_K_MPa_per_K": {"a": 2.0, "b": 1.7, "c": 1.4}, "compliances_at_0_K_per_TPa": {"S11": 3.47, "S22": 2.72, "S33": 2.87, "S12": -0.35, "S13": -0.55, "S23": -0.46}, "mean_linear_expansion_by_temperature_1e-6_per_K": {"100 K": 0.6, "200 K": 2.1, "300 K": 3.6, "400 K": 4.7, "500 K": 5.5, "700 K": 6.3, "1000 K": 6.8, "1300 K": 7.0}, "mean_linear_expansion_from_300_to_1000_K_1e-6_per_K": 5.8, "fully_quasi_harmonic_expansion_at_300_K_1e-6_per_K": 3.7, "mean_gruneisen_parameter_at_300_K": 0.8, "mean_frequency_by_third_of_the_modes_cm-1": {"lowest": 307, "middle": 623, "highest": 891}, "gruneisen_parameter_by_third_of_the_modes": {"lowest": 0.7, "middle": 0.8, "highest": 1.0}, "part_of_mean_expansion_by_third_of_the_modes_1e-6_per_K": {"lowest": 1.7, "middle": 1.2, "highest": 0.7}, "thermal_pressure_at_300_K_MPa_per_K": 1.7, "zero_point_swelling_percent_of_volume": 1.01, "volume_at_300_K_Å3_per_atom": 10.3, "density_at_300_K_g_per_cm3": 2.44, "static_bulk_modulus_GPa": 162, "bulk_modulus_at_0_K_GPa": 157, "bulk_modulus_at_300_K_GPa": 157, "heat_capacity_at_constant_pressure_at_300_K_J_per_K_mol_atoms": 13.3, "specific_heat_at_300_K_J_per_g_K": 0.881, "calculated_wavevectors": [{"at": "q = (0, 0, 1) ≡ (0, 1, 0)", "percent_of_zone": 50.0, "modes_as_cm-1_and_gruneisen_parameter": [[144, -0.1], [155, 2.9], [169, 1.6], [174, -0.43], [187, -0.1], [208, 1.15], [209, -0.07], [219, -0.44], [225, 0.11], [243, 0.84], [268, -0.26], [270, -0.09], [271, -0.45], [274, 0.78], [274, 1.64], [278, 0.86], [299, 0.45], [304, 1.59], [305, 2.39], [323, 0.54], [327, 2.43], [335, 1.02], [343, 0.91], [382, 0.19], [389, 1.1], [402, -0.1], [436, 0.71], [449, 1.28], [449, 1.31], [453, 0.88], [460, 0.8], [464, -0.04], [476, 0.09], [479, 1.05], [481, 0.68], [512, 0.85], [524, 0.96], [527, 1.22], [535, 0.63], [540, 0.59], [543, 0.62], [558, 0.76], [565, 0.62], [581, 0.75], [590, 0.74], [591, 0.59], [619, 0.9], [624, 0.72], [630, 1.0], [631, 0.59], [635, 0.94], [659, 0.83], [672, 0.98], [685, 1.1], [702, 0.96], [704, 1.09], [710, 0.86], [732, 1.06], [736, 1.15], [739, 0.78], [739, 0.78], [742, 0.99], [753, 0.79], [756, 0.96], [763, 0.86], [768, 1.16], [768, 0.78], [773, 0.68], [788, 0.96], [797, 0.93], [801, 0.94], [804, 0.95], [808, 0.93], [850, 0.91], [857, 1.04], [867, 1.03], [867, 0.89], [872, 0.98], [881, 0.83], [883, 1.0], [889, 1.06], [900, 1.07], [901, 1.07], [911, 1.05], [913, 1.02], [917, 1.03], [918, 0.99], [922, 0.97], [969, 1.06], [970, 1.06], [976, 1.04], [979, 1.05], [1035, 1.33], [1048, 1.26], [1054, 1.13], [1068, 1.14]]}, {"at": "q = (1/2, 0, 1/2)", "percent_of_zone": 50.0, "modes_as_cm-1_and_gruneisen_parameter": [[166, -0.2], [175, 1.78], [184, -0.09], [187, 0.72], [198, 0.35], [203, 1.32], [220, 0.66], [228, 0.71], [231, 0.21], [233, 0.43], [260, 1.69], [261, 0.15], [296, 0.92], [316, 0.46], [319, 1.95], [331, 0.43], [331, 1.93], [348, 0.51], [349, 0.98], [351, 0.95], [354, 0.65], [354, 0.93], [366, 0.33], [367, 0.04], [376, 0.85], [391, 0.42], [396, 0.7], [407, 0.56], [419, 1.11], [426, 1.15], [433, -0.07], [466, 1.16], [475, 0.65], [476, 0.84], [483, 1.12], [494, 0.44], [508, 0.91], [522, 0.59], [524, 0.83], [543, 0.67], [565, 0.9], [571, 0.86], [577, 0.76], [579, 0.76], [595, 0.6], [604, 0.65], [608, 0.66], [610, 0.59], [630, 0.84], [630, 0.96], [646, 0.93], [648, 0.79], [676, 1.01], [685, 1.01], [696, 1.08], [703, 1.04], [724, 0.93], [727, 1.02], [731, 1.03], [737, 0.89], [737, 0.82], [738, 1.01], [745, 1.06], [747, 1.04], [753, 0.73], [754, 0.75], [758, 0.75], [759, 0.73], [789, 0.92], [790, 0.93], [810, 0.92], [812, 0.92], [854, 0.95], [854, 1.07], [858, 0.98], [860, 0.87], [864, 1.07], [865, 0.97], [868, 0.86], [872, 1.03], [903, 1.03], [903, 1.07], [904, 1.06], [905, 1.04], [914, 1.03], [915, 1.04], [922, 0.97], [927, 0.96], [966, 1.1], [966, 1.08], [974, 1.05], [979, 1.04], [1045, 1.22], [1047, 1.21], [1053, 1.22], [1054, 1.21]]}]}, "measured": ["Measured: density 2.52 g/cm³ (orthorhombic)."], "structure": {"cell": {"a": 8.363, "b": 12.555, "c": 6.205}, "sites": [["Si", "8h", 0, 0.1545, 0.0025], ["Si", "8i", 0.2315, 0.25, 0.5637], ["B", "8h", 0, 0.0691, 0.7286], ["B", "8h", 0, 0.0744, 0.2764], ["B", "16j", 0.1107, 0.1126, 0.5027], ["B", "16j", 0.1749, 0.0016, 0.3447]], "relaxed_in": "r²SCAN", "starting_structure": "a calculated one from the Materials Project"}, "ground_state": {"method": "r²SCAN", "program": "dft", "energy_above_hull_meV_per_atom": 0, "magnetic_order": "none"}, "notes_on_the_results": {"notes": ["As a check, a set that samples the zone more coarsely (one special wavevector, in a supercell of 64 atoms) gives a mean coefficient of 3.6 × 10⁻⁶/K and a mean Grüneisen parameter of 0.80, both at 300 K. Along an axis the two sets' coefficients differ by up to 0.3 × 10⁻⁶/K. Both sets were chosen by the learned potentials PET-OMAD and PET-MAD, which give 4.5 and 3.3 × 10⁻⁶/K for the mean coefficient at 300 K, on structures that the potentials relaxed and DFT didn't.", "In the coarser set of wavevectors, the Grüneisen parameters of the groups of modes differ by up to 0.01, and their mean frequencies by up to 1%.", "Modes with a negative Grüneisen parameter cancel 3% of what the rest adds to the mean coefficient. In the coarser set that share is 4%.", "In DFT the crystal has no imaginary mode at the wavevectors that were calculated for these numbers, near the volume that zero-point motion gives it. It is stable throughout the zone in the learned potentials PET-OMAD, PET-MAD and PET-OMat, on structures that the potentials relaxed and DFT didn't.", "A separate calculation of its harmonic spectrum, by frozen waves, found no imaginary mode at its own wavevectors."]}, "run_times": {"this_property": ["The learned potential PET-OMAD, relaxation, and quasi-harmonic phonons in supercells (32-atom unit cell): 5.1 min on 16 vCPUs (AMD EPYC).", "The learned potential PET-MAD, relaxation, and quasi-harmonic phonons in supercells (32-atom unit cell): 8.4 min on 16 vCPUs (AMD EPYC).", "The learned potential PET-OMat, relaxation, and quasi-harmonic phonons in supercells (32-atom unit cell): 4.0 min on 16 vCPUs (AMD EPYC).", "r²SCAN single point, 44 runs (32 atoms, 72 k-points): 9 to 19 s each on 4 vCPUs (AMD EPYC), summing to 8.6 min.", "r²SCAN single point, 240 runs (64 atoms): from 14 s (36 k-points) to 32 s (45 k-points) on 16 vCPUs (AMD EPYC), summing to 84 min.", "Together these used 28 vCPU-hours."]}}